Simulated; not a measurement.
{"formula": "TlPaF6", "space_group": "R-3m", "property": "refractive index and optical absorption", "method": {"name": "r²SCAN by independent particles, moved to HSE06's gap, without excitons, local fields, phonons or spin–orbit coupling", "program": "dft", "known_error": "In our tests on 54 crystals with direct gaps over 1.2 eV, it missed the refractive index measured below the gap by 3% on average, while Abbe numbers were about a quarter too high, and absorption near the edge was often only half the measured."}, "notes": ["If p, d or f levels of Tl and Pa form a band edge, spin–orbit coupling mixes them, which can brighten a weak or forbidden transition, though not one that parity forbids, and can shrink the spread between polarisations. r²SCAN misplaces the f levels of Pa, so the transitions from or to them are unreliable.", "The onsets share the error of HSE06's gap. In our three tests on gaps that end in an empty f level, HSE06 without spin–orbit coupling lay 0 to 1.1 eV above the measured optical gap.", "In our tests on five halides of Tl or Pb, HSE06's gap with the coupling was 0.4 to 1.0 eV narrower than the measured one.", "Coordinates of k are in the reciprocal axes of the conventional cell.", "The remaining notes are on the crystal's structure and ground state.", "Few compounds of Pa have been made, so a missing competing phase is likelier than usual.", "Where empty 5f levels set the gap, that in r²SCAN can be far narrower than a hybrid functional's, and we haven't tested it against measurement."], "values": {"refractive_index_at_long_wavelengths": 1.61, "electronic_permittivity": 2.58, "refractive_index_at_589_nm": 1.63, "refractive_index_at_589_nm_by_polarisation": {"across c": 1.62, "along c": 1.64}, "birefringence_at_long_wavelengths": 0.023, "birefringence_at_589_nm": 0.024, "abbe_number": 48, "onset_of_direct_absorption_at_1_per_μm_eV": 5.35, "onset_above_band_gap_eV": 0.63, "onset_of_direct_absorption_at_10_per_μm_eV": 6.85, "direct_absorption_at_589_nm_per_μm": 0, "efficiency_of_an_ideal_solar_cell_0.5_μm_thick_by_direct_absorption_percent": 0.0}, "structure": {"cell": {"a": 7.968, "c": 8.156}, "sites": [["Tl", "3a", 0, 0, 0], ["Pa", "3b", 0, 0, 0.5], ["F", "18h", 0.1212, 0.8788, 0.6561]], "relaxed_in": "r²SCAN", "starting_structure": "a calculated one from the Alexandria database"}, "ground_state": {"method": "r²SCAN", "program": "dft", "energy_above_hull_meV_per_atom": 62, "magnetic_order": "none"}, "notes_on_the_results": {"notes": ["Every transition is moved up by 1.31 eV, which makes the least direct gap 4.72 eV, as in HSE06. That is also its band gap.", "The transition across r²SCAN's least direct gap, at the zone-boundary point k = (0, 1, 0.5), is forbidden or nearly so: its Kane energy 2|p|²/m is under 0.01 eV. No transition at that point up to 3.0 eV higher has a mean Kane energy of 1 eV.", "Direct absorption that is under 1 per μm, but can still matter in a thick piece, begins at the least direct gap of 4.72 eV.", "Some polarisation reaches 1 per μm at 5.16 eV, and at 5.76 eV all of them do, a spread of 0.60 eV. By axis, it is first reached at 5.76 eV across c and 5.16 eV along c. In between, the strongest absorption falls back to 1.5 per μm, at 5.75 eV.", "Up to 12 eV, the mean ε₂, smoothed by 0.1 eV, has 5 peaks, of which the lowest in energy and the most prominent are 1.9 at 7.5 eV, 3.6 at 8.3 eV, 4.7 at 9.3 eV and 3.6 at 10.1 eV.", "Spin–orbit coupling, which is left out, narrows the band gap by 0.06 eV, but hardly changes the least direct one.", "The remaining notes are on the crystal's structure and ground state.", "The crystal lies 62 meV per atom above another structure of this formula, one from our own calculations in space group C2/m."]}, "run_times": {"this_property": ["HSE06 single point with band energies (8 atoms, 54 k-points, bands at 3 k-points): 30 s on 16 vCPUs (Intel Xeon).", "r²SCAN single point with independent-particle optics (8 atoms, 128 k-points, 76 bands, k·p interpolation between the k-points): 28 s on 4 vCPUs (Intel Xeon).", "r²SCAN single point with independent-particle optics (8 atoms, 128 k-points, 1 k-point for the optics, 27 empty bands): 10 s on 4 vCPUs (Intel Xeon).", "Together these used 11 vCPU-minutes."]}}